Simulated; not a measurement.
{"formula": "Mg2FeWO6", "space_group": "P1", "property": "orbital make-up of the electronic states", "method": {"name": "r²SCAN+U (U = 2.5 eV on Fe and 3 eV on W), with Löwdin's projections of the states", "program": "our DFT code", "known_error": "In our tests on eleven compounds of Cr to Ni, VASP's U, which acts on other orbitals than our DFT code's, gave the d states 1 to 9 points more of the valence edge, in one made the lowest empty state another band's, and moved the d states' centre up by up to 0.4 eV and the anion's p down by up to 0.6 in the five where those were compared, while another choice of orbitals often changes a share by 10 to 60% of itself."}, "notes": ["Our DFT code projects the states on free atoms' orbitals, made orthogonal by Löwdin's method, and our own script averages over energy, so counts and shares are approximate.", "A shell's centre is the mean energy of the middle 80% of its filled states, over all its element's atoms, and its marks are the means around their 10% and 90% points. Its count includes its share of the bonds, so a formally empty shell has one too.", "What a shell has below the lowest energy that is counted, as in the 2s bands of N, O and F, is left out, so its count can be short.", "Energies are from the valence-band top, and states are counted down to −12 eV. A shell may have gaps between its marks, so its centre is a mean and needn't be a level. Weight in a distant band can pull a mark far out, and the centre too.", "The U lowers the filled states of the shell that it acts on and raises the empty ones, so these figures depend on its size.", "The shares of the highest filled and the lowest empty state are means over any states that are degenerate with them. Those within 0.3 eV can differ, since a flatter band nearby can outweigh that state.", "The rest of the states lies in shells that aren't named, such as most elements' outer s, or in no orbital, as between the atoms. Most metals' empty p shells aren't projected on, so their neighbours' counts and shares take in part of that weight.", "These states are calculated without spin–orbit coupling, which would split W 5d.", "The remaining notes are on the crystal's structure and ground state.", "In our tests on oxides, the gap in r²SCAN with a U missed measured ones by 0.5 eV on average, and was about as often too wide as too narrow.", "r²SCAN+U can choose the wrong magnetic order, or give one to a crystal that really has none."], "caution": "The crystal's structure or ground state is in some doubt; see the notes after the results.", "structure": {"cell": {"a": 5.147, "b": 5.157, "c": 5.49, "alpha": 117.08, "beta": 91.11, "gamma": 119.55}, "sites": [["Mg", "1a", 0, 0, 0], ["Mg", "1a", 0.5005, 0.9989, 0.4988], ["Fe", "1a", 0.2173, 0.4319, 0.6424], ["W", "1a", 0.7028, 0.4068, 0.1113], ["O", "1a", 0.0721, 0.8627, 0.302], ["O", "1a", 0.3221, 0.9389, 0.8347], ["O", "1a", 0.4413, 0.5152, 0.3039], ["O", "1a", 0.6076, 0.5124, 0.8243], ["O", "1a", 0.8052, 0.2397, 0.313], ["O", "1a", 0.8954, 0.2208, 0.8297]], "relaxed_in": "r²SCAN+U (U = 2.5 eV on Fe and 3 eV on W)", "starting_structure": "a calculated one from the Alexandria database"}, "values": {"filled_shells": {"Fe 3d": {"electrons_per_atom": 6.2, "centre_eV": -3.4, "lower_mark_eV": -6.2, "upper_mark_eV": -0.3}, "W 5d": {"electrons_per_atom": 3.0, "centre_eV": -6.17, "lower_mark_eV": -7.1, "upper_mark_eV": -3.8}, "O 2p": {"electrons_per_atom": 5.1, "centre_eV": -4.19, "lower_mark_eV": -6.7, "upper_mark_eV": -2.2}}, "shares_within_0.3_eV_of_the_valence_band_top_percent": {"Fe 3d": 86, "O 2p": 11, "W 5d": 2, "the rest": 1}, "shares_within_0.3_eV_of_the_conduction_band_bottom_percent": {"W 5d": 62, "O 2p": 23, "Fe 3d": 6, "the rest": 9}, "shares_of_the_highest_filled_state_percent": {"Fe 3d": 87, "O 2p": 10, "W 5d": 2, "the rest": 1}, "shares_of_the_lowest_empty_state_percent": {"W 5d": 61, "O 2p": 19, "Fe 3d": 9, "the rest": 11}}, "ground_state": {"method": "r²SCAN+U", "program": "our DFT code", "energy_above_hull_meV_per_atom": 30, "magnetic_order": "antiferromagnetic"}, "notes_on_the_results": {"notes": ["The remaining notes are on the crystal's structure and ground state.", "The lowest calculated mixture of competing phases rests on the fitted energy of Fe, with which that metal's compounds are usually off by 0.1 eV for each of its atoms, and seldom by over 0.3. Alloys and other metal-rich compounds of Fe are left out in r²SCAN+U, and one of them might lower the mixture.", "The electrons with a U may settle in several states, and this is the lowest that a search found in this cell."]}, "run_times": {"this_property": ["Our DFT code, r²SCAN+U single point with density of states (20 atoms, 108 k-points, 1,014-point k-mesh for the density of states, spin-polarised): 3.8 min on 16 vCPUs (AMD EPYC)."]}}